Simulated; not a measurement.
{"subject": "A step of wet etching: the Si–O bond of Si(NH₂)₃–OSiH₃, attacked in water by HF with HCl, with 3 further water molecules", "context": "The cluster is a free molecule that stands for one site of silicon oxynitride, with no lattice to hold it. The etchant is met in HF–HCl cleans. Clusters and etchants are crossed systematically, so this needn't be a workable etch, and one step's rate isn't a film's etch rate.", "cluster_smiles": "N[Si:1](N)(N)[O:2][SiH3]", "etchant_smiles": "[FH:3].Cl", "numbered_atoms": "1 is the centre, 2 leaves it, and 3 or an atom like it attacks. Protons on N, O, S and halogens are free to move, so the names are of the starting forms.", "total_charge": 0, "method": {"search": "A learned potential (OrbMol-v2), with a correction for the solvent that we fitted to DFT, searched at random for the complexes, intermediates and saddles, with protons passing directly or by way of the other molecules. It kept only paths on which the named etchant breaks the named bond, though a water may bind the centre too, and which leave the cluster's other bonds whole. So an attack by another of the molecules, on another bond or on a capping group may be faster. Most of that search ran on a quicker network that we taught to copy the potential, which then refined the lowest. All structures are closed shells, so no path by way of radicals, or of the solid's own electrons and holes, was searched.", "structures_and_vibrations": "B3LYP-D4 in PySCF, in a C-PCM continuum of water with SMD's radii (but at least 2 Å for metals), then converged the lowest candidates, followed each saddle downhill to both its ends by relaxations in short steps, and gave the vibrations, by differences of its forces. Its basis is def2-SVP on H to F, and def2-TZVP on heavier atoms without the main groups' f functions, with diffuse functions on N, chalcogens and halogens. Every structure, vibration and energy here is from DFT or beyond. ", "energies": "Final energies are single points by PySCF, in the def2-TZVPD basis with density fitting, in SMD's continuum of water at 25 °C, with SMD18's radii for Br and I and at least 2 Å for each metal. Elements past Kr have def2's scalar-relativistic core potentials, and there is no other relativity, no spin–orbit coupling and no counterpoise correction. The second continuum is C-PCM, with 1.2 times the van der Waals radii (1.32 Å for H, and at least 2.4 Å for metals) and no surface tensions. The values in a vacuum are on the same structures. There most ions with two or more negative charges don't bind their last electrons, which only the basis holds in. CCSD(T) is a composite estimate of its basis limit in a vacuum, with ωB97M-V's solvation energy added: Hartree–Fock in quadruple zeta, MP2's correlation extrapolated from triple and quadruple zeta (both by PySCF), and Psi4's DLPNO-CCSD(T) less its local MP2 in triple zeta, with its normal cut-offs, but for a tight one on pairs and looser ones on triples. The bases are jun-cc-pV(n+d)Z for H, B to F and Al to Cl, cc-pwCVnZ for the d block, and aug-cc-pwCVnZ less its highest diffuse shell for the heavier p block, with core potentials from Cu on. The d block's outer cores and the heavier p block's d shells are correlated, and other cores are frozen. On 14 small reactions of ours, the local approximation was 0.014 eV (0.6% of their mean size) from canonical CCSD(T) on average, and at most 0.04 eV (3%), and bound every complex a little too weakly.", "charges_and_bond_orders": "Charges, Wiberg's bond orders (both in intrinsic atomic orbitals) and frontier levels are ωB97M-V's in SMD. Atoms are numbered by their lines in that point's own structure, and angles are in degrees.", "free_energies": "A free energy adds to each method's energy the zero-point and thermal terms of a rigid rotor and harmonic oscillator, with Grimme's free-rotor entropy for soft modes, at 1 mol/L. Each state is the lowest arrangement that was found for it, with no symmetry number or entropy of conformers, so values are for one bond. Changes of conformer and of hydrogen bonds, the moves of protons away from an intermediate's centre or within the reactants' and products' complexes, and a metal's uptake of water are all taken to be fast.", "barriers_and_rates": "The barrier is the largest rise in free energy along the path, from the separate reactants, their complex, or any intermediate that is reached before that rise's top. B3LYP-D4, with estimated thermal terms, judges which minima off the path are so reached. But where such a minimum seemed deep enough to raise the barrier, and its way in lay within about 30 kJ/mol of that top, ωB97M-V at 25 °C settles it for all methods. Every method's barrier is along the path that is lowest by ωB97M-V, which needn't be its own lowest. Rates are Eyring's, with no tunnelling or recrossing. The continuum is that of pure water at 25 °C at every temperature, which is a rough stand-in for a hot or concentrated bath, and its own entropy is counted in the energy. Bringing molecules together costs a gas's entropy here, so a barrier from the separate reactants probably grows too fast with temperature, by roughly 15 kJ/mol in 100 K, and these rates give no reliable activation energy."}, "known_errors": "These calculations missed their check against measurements, in every method. On 31 measured rates of molecules in water, ωB97M-V's barriers are 13 kJ/mol (17%) off on average, which is over a hundredfold in rate. It orders 49 of 53 clearly different pairs of molecules' rates rightly, but its differences are about as far off as the measured ones are large. Against 19 etch rates of Si, Ge and their compounds, each taken as one site's barrier, it's 27 kJ/mol (30%) off, and orders only 16 of 21 clear pairs rightly, so it doesn't predict selectivities. Its 22 activation energies are 30 kJ/mol (51%) too low on average. No molecule tested an oxidation, fluoride's attack on Si, or any bond of Si or Ge but Si–O, and nothing tested HfO₂, ZrO₂, a low-k film or any III–V compound but AlN. For Si–O bonds, ωB97M-V's barriers are 13 kJ/mol (19%) too high on average for four methylsiloxanes with H₃O⁺ and OH⁻, but 30 (30%) too low against six etch rates of silica. In our own tests, three new searches in place of the one, with an earlier and less thorough way of following them up, moved 102 barriers by 4 kJ/mol (6%) on average, 13 of them by over 10, and by at most 26. Converging and vibrating the structures again in a triple-zeta basis on every atom moved 21 smaller cases' barriers by 1.2 kJ/mol (1.4%) on average, and by at most 4. The forces leave out the grid's response. Adding it, on a finer grid, moved 34 structures' free energies by 0.3 kJ/mol on average (0.4% of a typical barrier), and by at most 3.", "separate_reactants": {"about": "The zero of every level is the cluster alone at 1 mol/L, and the etchant together with its waters at 1 mol/L, each in the continuum. That leaves out the coming together of Cl⁻, H₃O⁺ and HF from a dilute bath, whose free energy is +45 kJ/mol by ωB97M-V at 1 mol/L, from three waters round each.", "cluster": {"centre": "Si2", "centre's_charge": 1.79, "centre's_neighbours": [{"atoms": "Si2–O5", "group": "O(Si), which leaves", "length_ang": 1.659, "bond_order": 0.67, "charge": -1.03, "hydrogen_bonds_accepted": 0}, {"atoms": "Si2–N1", "group": "NH₂", "length_ang": 1.719, "bond_order": 0.79, "charge": -1.06, "hydrogen_bonds_accepted": 0, "angle_from_the_leaving_atom": 104}, {"atoms": "Si2–N3", "group": "NH₂", "length_ang": 1.704, "bond_order": 0.83, "charge": -1.06, "hydrogen_bonds_accepted": 0, "angle_from_the_leaving_atom": 118}, {"atoms": "Si2–N4", "group": "NH₂", "length_ang": 1.715, "bond_order": 0.81, "charge": -1.06, "hydrogen_bonds_accepted": 0, "angle_from_the_leaving_atom": 103}], "highest_filled_eV": -9.337, "lowest_empty_eV": 0.83}, "etchant_with_its_waters": {"molecules": "Cl⁻ + HF + H₃O⁺ + 2 H₂O", "highest_filled_eV": -9.801, "imaginary_modes_counted_as_real_per_cm": ["38i"]}}, "mechanism": "associative: the centre takes a new group, and the bond breaks afterwards", "lowest_path_found": [{"point": "the reactants' complex", "molecules": "Si₂H₁₀N₃O⁺ + HF + Cl⁻ + 3 H₂O", "free_energy_at_25_C_kJ_per_mol": {"ωB97M-V": -39.8, "PBE0-D3(BJ)": -44.6, "r²SCAN-D4": -41.3, "LC-ωPBE-D3(BJ)": -41.7, "ωB97M-V in C-PCM": -44.4}, "energy_without_thermal_terms_by_ωB97M-V_kJ_per_mol": -102.5, "centre": "Si2", "centre's_charge": 1.84, "centre's_neighbours": [{"atoms": "Si2–O5", "group": "O(Si), which leaves", "length_ang": 1.617, "bond_order": 0.76, "charge": -1.01, "hydrogen_bonds_accepted": 0}, {"atoms": "Si2–N1", "group": "NH₃", "length_ang": 1.83, "bond_order": 0.55, "charge": -0.81, "hydrogen_bonds_accepted": 0, "angle_from_the_leaving_atom": 101}, {"atoms": "Si2–N3", "group": "NH₂", "length_ang": 1.678, "bond_order": 0.89, "charge": -1.05, "hydrogen_bonds_accepted": 0, "angle_from_the_leaving_atom": 110}, {"atoms": "Si2–N4", "group": "NH₂", "length_ang": 1.702, "bond_order": 0.83, "charge": -1.02, "hydrogen_bonds_accepted": 1, "angle_from_the_leaving_atom": 119}], "imaginary_modes_counted_as_real_per_cm": ["4i"]}, {"point": "saddle 1", "what": "Between the two ends of its descents, Si2–F7 forms.", "unstable_mode_per_cm": "82i", "that_mode_mostly_changes": ["Si2–F7"], "free_energy_at_25_C_kJ_per_mol": {"ωB97M-V": -19.1, "PBE0-D3(BJ)": -13.5, "r²SCAN-D4": -12.2, "LC-ωPBE-D3(BJ)": -21.2, "ωB97M-V in C-PCM": -13.4}, "energy_without_thermal_terms_by_ωB97M-V_kJ_per_mol": -86.9, "centre": "Si2", "centre's_charge": 1.86, "centre's_neighbours": [{"atoms": "Si2–O5", "group": "O(Si), which leaves", "length_ang": 1.607, "bond_order": 0.78, "charge": -1.0, "hydrogen_bonds_accepted": 0}, {"atoms": "Si2–N1", "group": "NH₃", "length_ang": 1.801, "bond_order": 0.59, "charge": -0.81, "hydrogen_bonds_accepted": 0, "angle_from_the_leaving_atom": 104}, {"atoms": "Si2–N3", "group": "NH₂", "length_ang": 1.66, "bond_order": 0.95, "charge": -1.03, "hydrogen_bonds_accepted": 0, "angle_from_the_leaving_atom": 110}, {"atoms": "Si2–N4", "group": "NH₃", "length_ang": 1.814, "bond_order": 0.58, "charge": -0.8, "hydrogen_bonds_accepted": 0, "angle_from_the_leaving_atom": 104}, {"atoms": "Si2–F7", "group": "F", "length_ang": 2.648, "bond_order": 0.08, "charge": -0.72, "hydrogen_bonds_accepted": 2, "angle_from_the_leaving_atom": 169}], "other_imaginary_modes_counted_as_real_per_cm": ["12i"]}, {"point": "intermediate 1", "what": "an adduct", "molecules": "Si₂H₁₁N₃OF⁺ + Cl⁻ + 3 H₂O", "free_energy_at_25_C_kJ_per_mol": {"ωB97M-V": -107.8, "PBE0-D3(BJ)": -102.6, "r²SCAN-D4": -102.7, "LC-ωPBE-D3(BJ)": -107.3, "ωB97M-V in C-PCM": -115.4}, "energy_without_thermal_terms_by_ωB97M-V_kJ_per_mol": -195.8, "centre": "Si2", "centre's_charge": 1.85, "centre's_neighbours": [{"atoms": "Si2–O5", "group": "O(Si), which leaves", "length_ang": 1.636, "bond_order": 0.7, "charge": -1.02, "hydrogen_bonds_accepted": 0}, {"atoms": "Si2–N1", "group": "NH₃", "length_ang": 1.938, "bond_order": 0.47, "charge": -0.77, "hydrogen_bonds_accepted": 0, "angle_from_the_leaving_atom": 92}, {"atoms": "Si2–N3", "group": "NH₂", "length_ang": 1.716, "bond_order": 0.81, "charge": -1.02, "hydrogen_bonds_accepted": 1, "angle_from_the_leaving_atom": 122}, {"atoms": "Si2–N4", "group": "NH₃", "length_ang": 1.926, "bond_order": 0.48, "charge": -0.77, "hydrogen_bonds_accepted": 0, "angle_from_the_leaving_atom": 90}, {"atoms": "Si2–F7", "group": "F", "length_ang": 1.644, "bond_order": 0.58, "charge": -0.6, "hydrogen_bonds_accepted": 0, "angle_from_the_leaving_atom": 115}]}, {"point": "saddle 2", "what": "Between the two ends of its descents, Si2–O9 forms.", "unstable_mode_per_cm": "80i", "that_mode_mostly_changes": ["Si2–O9"], "free_energy_at_25_C_kJ_per_mol": {"ωB97M-V": -79.2, "PBE0-D3(BJ)": -67.7, "r²SCAN-D4": -72.0, "LC-ωPBE-D3(BJ)": -75.4, "ωB97M-V in C-PCM": -76.6}, "energy_without_thermal_terms_by_ωB97M-V_kJ_per_mol": -167.8, "centre": "Si2", "centre's_charge": 1.83, "centre's_neighbours": [{"atoms": "Si2–O5", "group": "O(Si), which leaves", "length_ang": 1.676, "bond_order": 0.68, "charge": -1.01, "hydrogen_bonds_accepted": 0}, {"atoms": "Si2–N1", "group": "NH₃", "length_ang": 1.923, "bond_order": 0.49, "charge": -0.76, "hydrogen_bonds_accepted": 0, "angle_from_the_leaving_atom": 87}, {"atoms": "Si2–N3", "group": "NH₃", "length_ang": 1.912, "bond_order": 0.51, "charge": -0.76, "hydrogen_bonds_accepted": 0, "angle_from_the_leaving_atom": 150}, {"atoms": "Si2–N4", "group": "NH₂", "length_ang": 1.742, "bond_order": 0.74, "charge": -1.02, "hydrogen_bonds_accepted": 1, "angle_from_the_leaving_atom": 111}, {"atoms": "Si2–F7", "group": "F", "length_ang": 1.684, "bond_order": 0.54, "charge": -0.61, "hydrogen_bonds_accepted": 0, "angle_from_the_leaving_atom": 93}, {"atoms": "Si2–O9", "group": "OH₂", "length_ang": 2.638, "bond_order": 0.11, "charge": -0.78, "hydrogen_bonds_accepted": 0, "angle_from_the_leaving_atom": 78}]}, {"point": "intermediate 2", "what": "an adduct", "molecules": "Si₂H₁₃N₃O₂F⁺ + Cl⁻ + 2 H₂O", "free_energy_at_25_C_kJ_per_mol": {"ωB97M-V": -89.9, "PBE0-D3(BJ)": -81.2, "r²SCAN-D4": -88.6, "LC-ωPBE-D3(BJ)": -88.8, "ωB97M-V in C-PCM": -93.5}, "energy_without_thermal_terms_by_ωB97M-V_kJ_per_mol": -185.5, "centre": "Si2", "centre's_charge": 1.8, "centre's_neighbours": [{"atoms": "Si2–O5", "group": "O(Si), which leaves", "length_ang": 1.713, "bond_order": 0.61, "charge": -1.03, "hydrogen_bonds_accepted": 0}, {"atoms": "Si2–N1", "group": "NH₃", "length_ang": 1.946, "bond_order": 0.46, "charge": -0.75, "hydrogen_bonds_accepted": 0, "angle_from_the_leaving_atom": 91}, {"atoms": "Si2–N3", "group": "NH₂", "length_ang": 1.794, "bond_order": 0.67, "charge": -1.0, "hydrogen_bonds_accepted": 1, "angle_from_the_leaving_atom": 97}, {"atoms": "Si2–N4", "group": "NH₃", "length_ang": 1.943, "bond_order": 0.47, "charge": -0.76, "hydrogen_bonds_accepted": 0, "angle_from_the_leaving_atom": 94}, {"atoms": "Si2–F7", "group": "F", "length_ang": 1.712, "bond_order": 0.49, "charge": -0.64, "hydrogen_bonds_accepted": 0, "angle_from_the_leaving_atom": 93}, {"atoms": "Si2–O9", "group": "OH₂", "length_ang": 1.907, "bond_order": 0.4, "charge": -0.7, "hydrogen_bonds_accepted": 0, "angle_from_the_leaving_atom": 175}]}, {"point": "saddle 3", "what": "Between the two ends of its descents, H23 moves from O9 to O11.", "unstable_mode_per_cm": "518i", "that_mode_mostly_changes": ["O9–H23", "O11–H23"], "free_energy_at_25_C_kJ_per_mol": {"ωB97M-V": -84.0, "PBE0-D3(BJ)": -81.3, "r²SCAN-D4": -91.3, "LC-ωPBE-D3(BJ)": -86.5, "ωB97M-V in C-PCM": -87.2}, "energy_without_thermal_terms_by_ωB97M-V_kJ_per_mol": -173.6, "note": "By ωB97M-V, with the thermal terms, it lies under a neighbouring minimum, and so is no barrier from that side.", "centre": "Si2", "centre's_charge": 1.8, "centre's_neighbours": [{"atoms": "Si2–O5", "group": "O(Si), which leaves", "length_ang": 1.738, "bond_order": 0.58, "charge": -1.03, "hydrogen_bonds_accepted": 0}, {"atoms": "Si2–N1", "group": "NH₃", "length_ang": 1.975, "bond_order": 0.44, "charge": -0.75, "hydrogen_bonds_accepted": 0, "angle_from_the_leaving_atom": 89}, {"atoms": "Si2–N3", "group": "NH₂", "length_ang": 1.816, "bond_order": 0.65, "charge": -0.99, "hydrogen_bonds_accepted": 1, "angle_from_the_leaving_atom": 176}, {"atoms": "Si2–N4", "group": "NH₃", "length_ang": 1.955, "bond_order": 0.45, "charge": -0.75, "hydrogen_bonds_accepted": 0, "angle_from_the_leaving_atom": 88}, {"atoms": "Si2–F7", "group": "F", "length_ang": 1.713, "bond_order": 0.49, "charge": -0.64, "hydrogen_bonds_accepted": 0, "angle_from_the_leaving_atom": 92}, {"atoms": "Si2–O9", "group": "OH", "length_ang": 1.807, "bond_order": 0.49, "charge": -0.79, "hydrogen_bonds_accepted": 1, "angle_from_the_leaving_atom": 88}], "other_changing_bonds": [{"atoms": "O9–H23", "length_ang": 1.233, "bond_order": 0.4}, {"atoms": "O11–H23", "length_ang": 1.188, "bond_order": 0.44}], "other_imaginary_modes_counted_as_real_per_cm": ["49i"]}, {"point": "intermediate 3", "what": "an adduct", "molecules": "Si₂H₁₂N₃O₂F + Cl⁻ + H₃O⁺ + H₂O", "free_energy_at_25_C_kJ_per_mol": {"ωB97M-V": -80.2, "PBE0-D3(BJ)": -77.6, "r²SCAN-D4": -87.9, "LC-ωPBE-D3(BJ)": -82.2, "ωB97M-V in C-PCM": -82.3}, "energy_without_thermal_terms_by_ωB97M-V_kJ_per_mol": -173.7, "centre": "Si2", "centre's_charge": 1.79, "centre's_neighbours": [{"atoms": "Si2–O5", "group": "O(Si), which leaves", "length_ang": 1.746, "bond_order": 0.57, "charge": -1.04, "hydrogen_bonds_accepted": 0}, {"atoms": "Si2–N1", "group": "NH₃", "length_ang": 1.979, "bond_order": 0.43, "charge": -0.75, "hydrogen_bonds_accepted": 0, "angle_from_the_leaving_atom": 89}, {"atoms": "Si2–N3", "group": "NH₂", "length_ang": 1.824, "bond_order": 0.63, "charge": -0.98, "hydrogen_bonds_accepted": 1, "angle_from_the_leaving_atom": 178}, {"atoms": "Si2–N4", "group": "NH₃", "length_ang": 1.962, "bond_order": 0.45, "charge": -0.74, "hydrogen_bonds_accepted": 0, "angle_from_the_leaving_atom": 88}, {"atoms": "Si2–F7", "group": "F", "length_ang": 1.724, "bond_order": 0.48, "charge": -0.64, "hydrogen_bonds_accepted": 0, "angle_from_the_leaving_atom": 91}, {"atoms": "Si2–O9", "group": "OH", "length_ang": 1.773, "bond_order": 0.54, "charge": -0.85, "hydrogen_bonds_accepted": 1, "angle_from_the_leaving_atom": 89}]}, {"point": "saddle 4", "what": "Between the two ends of its descents, H23 moves from O11 to O5.", "unstable_mode_per_cm": "521i", "that_mode_mostly_changes": ["O11–H23", "O5–H23"], "free_energy_at_25_C_kJ_per_mol": {"ωB97M-V": -68.1, "PBE0-D3(BJ)": -62.8, "r²SCAN-D4": -72.1, "LC-ωPBE-D3(BJ)": -69.8, "ωB97M-V in C-PCM": -69.3}, "energy_without_thermal_terms_by_ωB97M-V_kJ_per_mol": -158.1, "centre": "Si2", "centre's_charge": 1.79, "centre's_neighbours": [{"atoms": "Si2–O5", "group": "OH(Si), which leaves", "length_ang": 1.87, "bond_order": 0.44, "charge": -0.9, "hydrogen_bonds_accepted": 0}, {"atoms": "Si2–N1", "group": "NH₃", "length_ang": 1.951, "bond_order": 0.46, "charge": -0.76, "hydrogen_bonds_accepted": 0, "angle_from_the_leaving_atom": 86}, {"atoms": "Si2–N3", "group": "NH₂", "length_ang": 1.808, "bond_order": 0.66, "charge": -1.0, "hydrogen_bonds_accepted": 1, "angle_from_the_leaving_atom": 91}, {"atoms": "Si2–N4", "group": "NH₃", "length_ang": 1.954, "bond_order": 0.45, "charge": -0.75, "hydrogen_bonds_accepted": 0, "angle_from_the_leaving_atom": 88}, {"atoms": "Si2–F7", "group": "F", "length_ang": 1.719, "bond_order": 0.48, "charge": -0.62, "hydrogen_bonds_accepted": 0, "angle_from_the_leaving_atom": 84}, {"atoms": "Si2–O9", "group": "OH", "length_ang": 1.728, "bond_order": 0.62, "charge": -0.95, "hydrogen_bonds_accepted": 0, "angle_from_the_leaving_atom": 172}], "other_changing_bonds": [{"atoms": "O5–H23", "length_ang": 1.198, "bond_order": 0.42}, {"atoms": "O11–H23", "length_ang": 1.219, "bond_order": 0.41}]}, {"point": "intermediate 4", "what": "an adduct", "molecules": "Si₂H₁₃N₃O₂F⁺ + Cl⁻ + 2 H₂O", "free_energy_at_25_C_kJ_per_mol": {"ωB97M-V": -69.4, "PBE0-D3(BJ)": -58.9, "r²SCAN-D4": -65.9, "LC-ωPBE-D3(BJ)": -69.1, "ωB97M-V in C-PCM": -68.8}, "energy_without_thermal_terms_by_ωB97M-V_kJ_per_mol": -161.9, "centre": "Si2", "centre's_charge": 1.8, "centre's_neighbours": [{"atoms": "Si2–O5", "group": "OH(Si), which leaves", "length_ang": 1.981, "bond_order": 0.35, "charge": -0.83, "hydrogen_bonds_accepted": 0}, {"atoms": "Si2–N1", "group": "NH₃", "length_ang": 1.955, "bond_order": 0.46, "charge": -0.75, "hydrogen_bonds_accepted": 0, "angle_from_the_leaving_atom": 84}, {"atoms": "Si2–N3", "group": "NH₂", "length_ang": 1.778, "bond_order": 0.69, "charge": -1.0, "hydrogen_bonds_accepted": 1, "angle_from_the_leaving_atom": 176}, {"atoms": "Si2–N4", "group": "NH₃", "length_ang": 1.946, "bond_order": 0.46, "charge": -0.75, "hydrogen_bonds_accepted": 0, "angle_from_the_leaving_atom": 85}, {"atoms": "Si2–F7", "group": "F", "length_ang": 1.702, "bond_order": 0.5, "charge": -0.62, "hydrogen_bonds_accepted": 0, "angle_from_the_leaving_atom": 82}, {"atoms": "Si2–O9", "group": "OH", "length_ang": 1.703, "bond_order": 0.64, "charge": -0.91, "hydrogen_bonds_accepted": 1, "angle_from_the_leaving_atom": 89}]}, {"point": "saddle 5", "what": "Between the two ends of its descents, Si2–O5 breaks.", "unstable_mode_per_cm": "69i", "that_mode_mostly_changes": ["Si2–O5"], "free_energy_at_25_C_kJ_per_mol": {"ωB97M-V": -74.8, "PBE0-D3(BJ)": -62.9, "r²SCAN-D4": -68.8, "LC-ωPBE-D3(BJ)": -71.4, "ωB97M-V in C-PCM": -74.7}, "energy_without_thermal_terms_by_ωB97M-V_kJ_per_mol": -158.3, "note": "By ωB97M-V, with the thermal terms, it lies under a neighbouring minimum, and so is no barrier from that side.", "centre": "Si2", "centre's_charge": 1.82, "centre's_neighbours": [{"atoms": "Si2–O5", "group": "OH(Si), which leaves", "length_ang": 2.357, "bond_order": 0.18, "charge": -0.88, "hydrogen_bonds_accepted": 0}, {"atoms": "Si2–N1", "group": "NH₃", "length_ang": 1.937, "bond_order": 0.48, "charge": -0.75, "hydrogen_bonds_accepted": 0, "angle_from_the_leaving_atom": 80}, {"atoms": "Si2–N3", "group": "NH₂", "length_ang": 1.754, "bond_order": 0.71, "charge": -1.02, "hydrogen_bonds_accepted": 1, "angle_from_the_leaving_atom": 174}, {"atoms": "Si2–N4", "group": "NH₃", "length_ang": 1.923, "bond_order": 0.48, "charge": -0.75, "hydrogen_bonds_accepted": 0, "angle_from_the_leaving_atom": 81}, {"atoms": "Si2–F7", "group": "F", "length_ang": 1.682, "bond_order": 0.52, "charge": -0.62, "hydrogen_bonds_accepted": 0, "angle_from_the_leaving_atom": 77}, {"atoms": "Si2–O9", "group": "OH", "length_ang": 1.677, "bond_order": 0.7, "charge": -0.94, "hydrogen_bonds_accepted": 0, "angle_from_the_leaving_atom": 83}], "other_imaginary_modes_counted_as_real_per_cm": ["17i"]}, {"point": "the products' complex", "molecules": "SiH₁₁N₃O₂F⁺ + SiH₄O + Cl⁻ + H₂O", "free_energy_at_25_C_kJ_per_mol": {"ωB97M-V": -152.3, "PBE0-D3(BJ)": -142.4, "r²SCAN-D4": -148.2, "LC-ωPBE-D3(BJ)": -154.1, "ωB97M-V in C-PCM": -151.5}, "energy_without_thermal_terms_by_ωB97M-V_kJ_per_mol": -247.7, "centre": "Si2", "centre's_charge": 1.83, "centre's_neighbours": [{"atoms": "Si2–O5", "group": "OH(Si), which leaves", "length_ang": 3.908, "bond_order": 0, "charge": -0.95, "hydrogen_bonds_accepted": 0}, {"atoms": "Si2–N1", "group": "NH₃", "length_ang": 1.959, "bond_order": 0.45, "charge": -0.76, "hydrogen_bonds_accepted": 0}, {"atoms": "Si2–N3", "group": "NH₃", "length_ang": 1.929, "bond_order": 0.47, "charge": -0.77, "hydrogen_bonds_accepted": 0}, {"atoms": "Si2–N4", "group": "NH₃", "length_ang": 1.945, "bond_order": 0.47, "charge": -0.76, "hydrogen_bonds_accepted": 0}, {"atoms": "Si2–F7", "group": "F", "length_ang": 1.695, "bond_order": 0.52, "charge": -0.64, "hydrogen_bonds_accepted": 0}, {"atoms": "Si2–O9", "group": "OH", "length_ang": 1.732, "bond_order": 0.6, "charge": -0.91, "hydrogen_bonds_accepted": 1}, {"atoms": "Si2–O10", "group": "OH", "length_ang": 1.74, "bond_order": 0.58, "charge": -0.89, "hydrogen_bonds_accepted": 1}], "imaginary_modes_counted_as_real_per_cm": ["51i"]}], "another_path": {"mechanism": "associative: the centre takes a new group, and the bond breaks afterwards", "points": ["the reactants' complex", {"point": "saddle 6", "what": "Between the two ends of its descents, Si2–O9 forms.", "unstable_mode_per_cm": "65i", "that_mode_mostly_changes": ["Si2–O9"], "free_energy_at_25_C_kJ_per_mol": {"ωB97M-V": -9.1, "PBE0-D3(BJ)": -7.2, "r²SCAN-D4": -7.2, "LC-ωPBE-D3(BJ)": -9.6, "ωB97M-V in C-PCM": -13.7}, "energy_without_thermal_terms_by_ωB97M-V_kJ_per_mol": -82.4, "centre": "Si2", "centre's_charge": 1.87, "centre's_neighbours": [{"atoms": "Si2–O5", "group": "O(Si), which leaves", "length_ang": 1.603, "bond_order": 0.8, "charge": -1.0, "hydrogen_bonds_accepted": 0}, {"atoms": "Si2–N1", "group": "NH₃", "length_ang": 1.801, "bond_order": 0.61, "charge": -0.82, "hydrogen_bonds_accepted": 0, "angle_from_the_leaving_atom": 107}, {"atoms": "Si2–N3", "group": "NH₃", "length_ang": 1.813, "bond_order": 0.59, "charge": -0.82, "hydrogen_bonds_accepted": 0, "angle_from_the_leaving_atom": 103}, {"atoms": "Si2–N4", "group": "NH₂", "length_ang": 1.66, "bond_order": 0.95, "charge": -1.04, "hydrogen_bonds_accepted": 0, "angle_from_the_leaving_atom": 113}, {"atoms": "Si2–O9", "group": "OH₂", "length_ang": 3.014, "bond_order": 0.05, "charge": -0.83, "hydrogen_bonds_accepted": 0, "angle_from_the_leaving_atom": 166}]}, {"point": "intermediate 5", "what": "an adduct", "molecules": "Si₂H₁₃N₃O₂²⁺ + F⁻ + Cl⁻ + 2 H₂O", "free_energy_at_25_C_kJ_per_mol": {"ωB97M-V": -42.4, "PBE0-D3(BJ)": -39.6, "r²SCAN-D4": -43.4, "LC-ωPBE-D3(BJ)": -47.2, "ωB97M-V in C-PCM": -46.7}, "energy_without_thermal_terms_by_ωB97M-V_kJ_per_mol": -132.7, "centre": "Si2", "centre's_charge": 1.79, "centre's_neighbours": [{"atoms": "Si2–O5", "group": "O(Si), which leaves", "length_ang": 1.628, "bond_order": 0.73, "charge": -1.01, "hydrogen_bonds_accepted": 0}, {"atoms": "Si2–N1", "group": "NH₂", "length_ang": 1.69, "bond_order": 0.9, "charge": -1.02, "hydrogen_bonds_accepted": 0, "angle_from_the_leaving_atom": 127}, {"atoms": "Si2–N3", "group": "NH₃", "length_ang": 1.931, "bond_order": 0.48, "charge": -0.77, "hydrogen_bonds_accepted": 0, "angle_from_the_leaving_atom": 93}, {"atoms": "Si2–N4", "group": "NH₃", "length_ang": 1.856, "bond_order": 0.55, "charge": -0.8, "hydrogen_bonds_accepted": 0, "angle_from_the_leaving_atom": 109}, {"atoms": "Si2–O9", "group": "OH₂", "length_ang": 1.868, "bond_order": 0.43, "charge": -0.71, "hydrogen_bonds_accepted": 0, "angle_from_the_leaving_atom": 93}]}, {"point": "saddle 7", "what": "Between the two ends of its descents, H22 moves from O10 to F7 and H25 moves from O9 to O10.", "unstable_mode_per_cm": "648i", "that_mode_mostly_changes": ["O9–H25", "O10–H25"], "free_energy_at_25_C_kJ_per_mol": {"ωB97M-V": -44.4, "PBE0-D3(BJ)": -44.2, "r²SCAN-D4": -50.4, "LC-ωPBE-D3(BJ)": -50.8, "ωB97M-V in C-PCM": -48.3}, "energy_without_thermal_terms_by_ωB97M-V_kJ_per_mol": -126.2, "note": "By ωB97M-V, with the thermal terms, it lies under a neighbouring minimum, and so is no barrier from that side.", "centre": "Si2", "centre's_charge": 1.78, "centre's_neighbours": [{"atoms": "Si2–O5", "group": "O(Si), which leaves", "length_ang": 1.638, "bond_order": 0.71, "charge": -1.01, "hydrogen_bonds_accepted": 0}, {"atoms": "Si2–N1", "group": "NH₂", "length_ang": 1.697, "bond_order": 0.89, "charge": -1.02, "hydrogen_bonds_accepted": 0, "angle_from_the_leaving_atom": 127}, {"atoms": "Si2–N3", "group": "NH₃", "length_ang": 1.962, "bond_order": 0.45, "charge": -0.77, "hydrogen_bonds_accepted": 0, "angle_from_the_leaving_atom": 90}, {"atoms": "Si2–N4", "group": "NH₃", "length_ang": 1.875, "bond_order": 0.53, "charge": -0.79, "hydrogen_bonds_accepted": 0, "angle_from_the_leaving_atom": 108}, {"atoms": "Si2–O9", "group": "OH", "length_ang": 1.789, "bond_order": 0.52, "charge": -0.8, "hydrogen_bonds_accepted": 1, "angle_from_the_leaving_atom": 97}], "other_changing_bonds": [{"atoms": "F7–H22", "length_ang": 1.385, "bond_order": 0.23}, {"atoms": "O9–H25", "length_ang": 1.249, "bond_order": 0.39}, {"atoms": "O10–H22", "length_ang": 1.054, "bond_order": 0.61}, {"atoms": "O10–H25", "length_ang": 1.179, "bond_order": 0.45}]}, {"point": "intermediate 6", "what": "an adduct", "molecules": "Si₂H₁₂N₃O₂⁺ + HF + Cl⁻ + 2 H₂O", "free_energy_at_25_C_kJ_per_mol": {"ωB97M-V": -87.9, "PBE0-D3(BJ)": -88.0, "r²SCAN-D4": -89.3, "LC-ωPBE-D3(BJ)": -91.4, "ωB97M-V in C-PCM": -95.6}, "energy_without_thermal_terms_by_ωB97M-V_kJ_per_mol": -173.0, "centre": "Si2", "centre's_charge": 1.8, "centre's_neighbours": [{"atoms": "Si2–O5", "group": "O(Si), which leaves", "length_ang": 1.653, "bond_order": 0.68, "charge": -1.02, "hydrogen_bonds_accepted": 0}, {"atoms": "Si2–N1", "group": "NH₃", "length_ang": 1.943, "bond_order": 0.46, "charge": -0.77, "hydrogen_bonds_accepted": 0, "angle_from_the_leaving_atom": 92}, {"atoms": "Si2–N3", "group": "NH₃", "length_ang": 1.986, "bond_order": 0.43, "charge": -0.76, "hydrogen_bonds_accepted": 0, "angle_from_the_leaving_atom": 90}, {"atoms": "Si2–N4", "group": "NH₂", "length_ang": 1.736, "bond_order": 0.77, "charge": -1.01, "hydrogen_bonds_accepted": 1, "angle_from_the_leaving_atom": 120}, {"atoms": "Si2–O9", "group": "OH", "length_ang": 1.649, "bond_order": 0.76, "charge": -0.93, "hydrogen_bonds_accepted": 0, "angle_from_the_leaving_atom": 117}]}, {"point": "saddle 8", "what": "Between the two ends of its descents, H16 moves from O11 to N4 and H24 moves from F7 to O11.", "unstable_mode_per_cm": "790i", "that_mode_mostly_changes": ["N4–H16", "O11–H16"], "free_energy_at_25_C_kJ_per_mol": {"ωB97M-V": -69.9, "PBE0-D3(BJ)": -75.2, "r²SCAN-D4": -81.2, "LC-ωPBE-D3(BJ)": -77.4, "ωB97M-V in C-PCM": -75.4}, "energy_without_thermal_terms_by_ωB97M-V_kJ_per_mol": -155.5, "centre": "Si2", "centre's_charge": 1.81, "centre's_neighbours": [{"atoms": "Si2–O5", "group": "O(Si), which leaves", "length_ang": 1.638, "bond_order": 0.71, "charge": -1.02, "hydrogen_bonds_accepted": 0}, {"atoms": "Si2–N1", "group": "NH₃", "length_ang": 1.939, "bond_order": 0.46, "charge": -0.77, "hydrogen_bonds_accepted": 0, "angle_from_the_leaving_atom": 93}, {"atoms": "Si2–N3", "group": "NH₃", "length_ang": 1.963, "bond_order": 0.46, "charge": -0.77, "hydrogen_bonds_accepted": 0, "angle_from_the_leaving_atom": 92}, {"atoms": "Si2–N4", "group": "NH₂", "length_ang": 1.79, "bond_order": 0.66, "charge": -0.91, "hydrogen_bonds_accepted": 1, "angle_from_the_leaving_atom": 115}, {"atoms": "Si2–O9", "group": "OH", "length_ang": 1.64, "bond_order": 0.79, "charge": -0.92, "hydrogen_bonds_accepted": 0, "angle_from_the_leaving_atom": 120}], "other_changing_bonds": [{"atoms": "N4–H16", "length_ang": 1.344, "bond_order": 0.39}, {"atoms": "F7–H24", "length_ang": 1.416, "bond_order": 0.21}, {"atoms": "O11–H16", "length_ang": 1.176, "bond_order": 0.46}, {"atoms": "O11–H24", "length_ang": 1.043, "bond_order": 0.63}]}, {"point": "intermediate 7", "what": "an adduct", "molecules": "Si₂H₁₃N₃O₂²⁺ + F⁻ + Cl⁻ + 2 H₂O", "free_energy_at_25_C_kJ_per_mol": {"ωB97M-V": -86.6, "PBE0-D3(BJ)": -87.7, "r²SCAN-D4": -89.2, "LC-ωPBE-D3(BJ)": -93.8, "ωB97M-V in C-PCM": -92.4}, "energy_without_thermal_terms_by_ωB97M-V_kJ_per_mol": -181.9, "centre": "Si2", "centre's_charge": 1.83, "centre's_neighbours": [{"atoms": "Si2–O5", "group": "O(Si), which leaves", "length_ang": 1.629, "bond_order": 0.72, "charge": -1.01, "hydrogen_bonds_accepted": 0}, {"atoms": "Si2–N1", "group": "NH₃", "length_ang": 1.951, "bond_order": 0.46, "charge": -0.76, "hydrogen_bonds_accepted": 0, "angle_from_the_leaving_atom": 89}, {"atoms": "Si2–N3", "group": "NH₃", "length_ang": 1.923, "bond_order": 0.5, "charge": -0.78, "hydrogen_bonds_accepted": 0, "angle_from_the_leaving_atom": 92}, {"atoms": "Si2–N4", "group": "NH₃", "length_ang": 1.844, "bond_order": 0.56, "charge": -0.81, "hydrogen_bonds_accepted": 0, "angle_from_the_leaving_atom": 115}, {"atoms": "Si2–O9", "group": "OH", "length_ang": 1.631, "bond_order": 0.81, "charge": -0.92, "hydrogen_bonds_accepted": 0, "angle_from_the_leaving_atom": 125}]}, {"point": "saddle 9", "what": "Between the two ends of its descents, Si2–F7 forms.", "unstable_mode_per_cm": "125i", "that_mode_mostly_changes": ["Si2–F7"], "free_energy_at_25_C_kJ_per_mol": {"ωB97M-V": -69.3, "PBE0-D3(BJ)": -63.2, "r²SCAN-D4": -68.6, "LC-ωPBE-D3(BJ)": -72.6, "ωB97M-V in C-PCM": -72.6}, "energy_without_thermal_terms_by_ωB97M-V_kJ_per_mol": -164.6, "centre": "Si2", "centre's_charge": 1.82, "centre's_neighbours": [{"atoms": "Si2–O5", "group": "O(Si), which leaves", "length_ang": 1.635, "bond_order": 0.7, "charge": -1.02, "hydrogen_bonds_accepted": 0}, {"atoms": "Si2–N1", "group": "NH₃", "length_ang": 1.928, "bond_order": 0.48, "charge": -0.77, "hydrogen_bonds_accepted": 0, "angle_from_the_leaving_atom": 96}, {"atoms": "Si2–N3", "group": "NH₃", "length_ang": 1.918, "bond_order": 0.49, "charge": -0.77, "hydrogen_bonds_accepted": 0, "angle_from_the_leaving_atom": 96}, {"atoms": "Si2–N4", "group": "NH₃", "length_ang": 1.885, "bond_order": 0.53, "charge": -0.78, "hydrogen_bonds_accepted": 0, "angle_from_the_leaving_atom": 103}, {"atoms": "Si2–F7", "group": "F", "length_ang": 2.636, "bond_order": 0.1, "charge": -0.7, "hydrogen_bonds_accepted": 2, "angle_from_the_leaving_atom": 169}, {"atoms": "Si2–O9", "group": "OH", "length_ang": 1.654, "bond_order": 0.76, "charge": -0.92, "hydrogen_bonds_accepted": 0, "angle_from_the_leaving_atom": 109}]}, {"point": "intermediate 8", "what": "an adduct", "molecules": "Si₂H₁₃N₃O₂F⁺ + Cl⁻ + 2 H₂O", "free_energy_at_25_C_kJ_per_mol": {"ωB97M-V": -170.2, "PBE0-D3(BJ)": -158.6, "r²SCAN-D4": -164.9, "LC-ωPBE-D3(BJ)": -172.4, "ωB97M-V in C-PCM": -164.2}, "energy_without_thermal_terms_by_ωB97M-V_kJ_per_mol": -271.1, "centre": "Si2", "centre's_charge": 1.81, "centre's_neighbours": [{"atoms": "Si2–O5", "group": "O(Si), which leaves", "length_ang": 1.736, "bond_order": 0.57, "charge": -1.02, "hydrogen_bonds_accepted": 1}, {"atoms": "Si2–N1", "group": "NH₃", "length_ang": 1.955, "bond_order": 0.46, "charge": -0.76, "hydrogen_bonds_accepted": 0, "angle_from_the_leaving_atom": 90}, {"atoms": "Si2–N3", "group": "NH₃", "length_ang": 1.932, "bond_order": 0.48, "charge": -0.76, "hydrogen_bonds_accepted": 0, "angle_from_the_leaving_atom": 88}, {"atoms": "Si2–N4", "group": "NH₃", "length_ang": 1.941, "bond_order": 0.47, "charge": -0.75, "hydrogen_bonds_accepted": 0, "angle_from_the_leaving_atom": 89}, {"atoms": "Si2–F7", "group": "F", "length_ang": 1.697, "bond_order": 0.51, "charge": -0.63, "hydrogen_bonds_accepted": 0, "angle_from_the_leaving_atom": 93}, {"atoms": "Si2–O9", "group": "OH", "length_ang": 1.733, "bond_order": 0.6, "charge": -0.91, "hydrogen_bonds_accepted": 1, "angle_from_the_leaving_atom": 174}]}, {"point": "saddle 10", "what": "Between the two ends of its descents, H17 moves from O10 to O11 and H22 moves from N3 to O10.", "unstable_mode_per_cm": "721i", "that_mode_mostly_changes": ["N3–H22", "O10–H17", "O10–H22", "O11–H17"], "free_energy_at_25_C_kJ_per_mol": {"ωB97M-V": -78.9, "PBE0-D3(BJ)": -78.9, "r²SCAN-D4": -91.9, "LC-ωPBE-D3(BJ)": -84.2, "ωB97M-V in C-PCM": -84.4}, "energy_without_thermal_terms_by_ωB97M-V_kJ_per_mol": -162.4, "centre": "Si2", "centre's_charge": 1.8, "centre's_neighbours": [{"atoms": "Si2–O5", "group": "O(Si), which leaves", "length_ang": 1.734, "bond_order": 0.58, "charge": -1.04, "hydrogen_bonds_accepted": 0}, {"atoms": "Si2–N1", "group": "NH₃", "length_ang": 1.963, "bond_order": 0.44, "charge": -0.75, "hydrogen_bonds_accepted": 0, "angle_from_the_leaving_atom": 89}, {"atoms": "Si2–N3", "group": "NH₂", "length_ang": 1.835, "bond_order": 0.6, "charge": -0.93, "hydrogen_bonds_accepted": 1, "angle_from_the_leaving_atom": 92}, {"atoms": "Si2–N4", "group": "NH₃", "length_ang": 1.965, "bond_order": 0.44, "charge": -0.75, "hydrogen_bonds_accepted": 0, "angle_from_the_leaving_atom": 90}, {"atoms": "Si2–F7", "group": "F", "length_ang": 1.728, "bond_order": 0.48, "charge": -0.64, "hydrogen_bonds_accepted": 0, "angle_from_the_leaving_atom": 91}, {"atoms": "Si2–O9", "group": "OH", "length_ang": 1.768, "bond_order": 0.56, "charge": -0.88, "hydrogen_bonds_accepted": 1, "angle_from_the_leaving_atom": 180}], "other_changing_bonds": [{"atoms": "N3–H22", "length_ang": 1.423, "bond_order": 0.33}, {"atoms": "O10–H17", "length_ang": 1.327, "bond_order": 0.33}, {"atoms": "O10–H22", "length_ang": 1.127, "bond_order": 0.53}, {"atoms": "O11–H17", "length_ang": 1.122, "bond_order": 0.51}]}, "intermediate 3", "saddle 4", "intermediate 4", "saddle 5", "the products' complex"]}, "net_reaction": {"about": "That bond's reaction with the neutral reagent, between separate molecules in the continuum with no explicit water, each at 1 mol/L but for water, which is pure. Against eight measured equilibria, ωB97M-V's net reactions are 28 kJ/mol (109%) too favourable for the four in which HF replaces a borate's OH, and 6 (47%) off on average for the rest. Against the NBS tables (Wagman et al., J. Phys. Chem. Ref. Data 11, Suppl. 2, 1982), ωB97M-V in SMD hydrates a lone HF 14 kJ/mol (43%) too weakly, and a water 4 kJ/mol (16%) too strongly, which by itself makes the side with HF too high.", "smiles": "F + N[Si](N)(N)O[SiH3] >> N[Si](N)(N)F + O[SiH3]", "free_energy_at_25_C_kJ_per_mol": {"ωB97M-V": -39.3, "PBE0-D3(BJ)": -36.9, "r²SCAN-D4": -40.5, "LC-ωPBE-D3(BJ)": -37.2, "CCSD(T)": -36.2, "ωB97M-V in C-PCM": -35.8}, "energy_without_thermal_terms_by_ωB97M-V_kJ_per_mol": -28.2}, "other_saddles_or_held_points": {"about": "These are the structures' own B3LYP-D4 energies, with no thermal terms, above the reactants' complex. None is on the paths above.", "list": [{"between": ["intermediate 8", "intermediate 2"], "is_a_saddle": true, "energy_kJ_per_mol": -38.4, "changing_bonds_ang": ["N–H 1.32", "O–H 1.06", "O–H 1.46", "O–H 1.20"]}, {"between": ["intermediate 8", "intermediate 4"], "is_a_saddle": true, "energy_kJ_per_mol": -16.1, "changing_bonds_ang": ["O–H 1.25", "O–H 1.54", "O–H 1.18", "O–H 1.03"]}, {"between": ["the products' complex", "intermediate 8"], "is_a_saddle": true, "energy_kJ_per_mol": -10.9, "changing_bonds_ang": ["Si–O 2.80"]}, {"between": ["the reactants' complex", "intermediate 6"], "is_a_saddle": true, "energy_kJ_per_mol": 19.4, "changing_bonds_ang": ["Si–O 2.71"]}]}, "starts_in_the_search": 10119, "series": ["Si–OSiH₃, with OH or NH₂ on the centre, in which what changes is the number of NH₂ groups on the centre", "Si(NH₂)₃ bound to SiH₃ through a bridge, in which what changes is the bridge", "Si(NH₂)₃–OSiH₃ with each etchant"], "structures_ang": {"the separate cluster": ["N 0.515 0.556 1.552", "Si 0.456 -0.465 0.170", "N 1.905 -0.155 -0.669", "N 0.337 -2.172 0.287", "O -0.969 -0.055 -0.574", "Si -1.861 1.277 -0.934", "H 1.341 0.540 2.148", "H -0.322 0.682 2.118", "H 2.292 0.783 -0.733", "H 2.198 -0.735 -1.451", "H 1.093 -2.695 0.724", "H -0.562 -2.594 0.513", "H -2.486 1.834 0.292", "H -1.013 2.325 -1.558", "H -2.925 0.875 -1.884"], "the reactants' complex": ["N 0.155 1.107 0.282", "Si -1.495 0.323 0.388", "N -2.005 0.057 1.964", "N -1.239 -1.157 -0.412", "O -2.419 1.445 -0.321", "Si -3.792 1.973 -1.066", "F 1.055 0.283 -2.220", "Cl 2.150 -0.125 2.476", "O 1.162 -2.454 0.565", "O 4.234 0.056 0.145", "O 2.574 -1.347 -1.436", "H 0.829 0.711 0.981", "H 0.118 2.120 0.449", "H -2.494 0.769 2.500", "H -1.592 -0.659 2.558", "H -0.852 -1.134 -1.357", "H -1.983 -1.853 -0.361", "H -4.875 2.107 -0.065", "H -4.191 1.002 -2.112", "H -3.499 3.288 -1.678", "H 1.765 -0.474 -1.881", "H 0.575 0.963 -0.662", "H 0.282 -2.089 0.307", "H 1.474 -1.833 1.263", "H 5.058 -0.393 0.393", "H 3.668 0.019 0.954", "H 2.068 -1.851 -0.734", "H 3.270 -0.851 -0.919"], "saddle 1": ["N -0.929 0.706 -0.109", "Si 0.356 -0.549 -0.244", "N -0.141 -2.131 -0.173", "N 1.609 -0.053 0.970", "O 1.057 -0.249 -1.659", "Si 1.667 0.689 -2.877", "F -0.647 -0.573 2.206", "Cl 1.170 3.034 0.481", "O -2.380 0.723 -2.510", "O -1.514 -2.975 2.530", "O -0.374 1.909 3.161", "H -1.526 0.735 -0.975", "H -0.497 1.650 0.016", "H -0.595 -2.565 0.630", "H 0.012 -2.761 -0.958", "H 2.523 -0.497 0.810", "H 1.742 0.988 0.941", "H 1.863 -0.186 -4.054", "H 0.700 1.764 -3.193", "H 2.959 1.265 -2.446", "H 1.266 -0.298 1.913", "H -1.512 0.520 0.719", "H -1.869 1.199 -3.184", "H -2.464 -0.178 -2.861", "H -1.185 -2.033 2.505", "H -0.880 -3.449 3.088", "H -0.503 0.977 2.857", "H 0.091 2.340 2.417"], "intermediate 1": ["N -0.635 1.432 -2.135", "Si 0.343 1.409 -0.462", "N 1.567 0.426 -1.156", "N 1.311 1.538 1.199", "O -0.934 0.765 0.333", "Si -2.500 0.427 0.668", "F 0.370 3.051 -0.537", "Cl -2.049 -1.397 -2.779", "O 1.776 -1.008 2.448", "O 0.403 -2.266 -1.065", "O -0.144 -2.726 1.539", "H -0.071 1.754 -2.929", "H -1.027 0.500 -2.391", "H 2.469 0.306 -0.700", "H 1.672 0.351 -2.166", "H 1.471 0.612 1.648", "H 0.012 -2.609 0.564", "H -2.840 1.039 1.977", "H -2.691 -1.036 0.752", "H -3.388 0.999 -0.374", "H 1.708 -0.945 3.413", "H 0.870 -1.399 -1.038", "H 1.076 -1.657 2.182", "H 0.064 -3.656 1.719", "H -0.404 -2.072 -1.603", "H 2.226 1.990 1.101", "H 0.785 2.099 1.876", "H -1.437 2.070 -2.088"], "saddle 2": ["N -0.629 -0.644 0.970", "Si 0.861 0.187 0.084", "N 0.073 -0.281 -1.593", "N 1.913 -1.186 0.283", "O 0.949 1.210 1.409", "Si 1.836 2.534 1.808", "F 1.839 1.189 -0.852", "Cl -2.280 -2.520 -1.154", "O -1.063 1.912 -0.450", "O -3.339 0.493 -1.050", "O 0.827 -3.573 -0.873", "H -1.364 0.041 1.170", "H -1.088 -1.423 0.466", "H 0.802 -0.676 -2.197", "H -0.692 -0.981 -1.569", "H 2.018 -1.524 1.240", "H 2.848 -1.076 -0.110", "H 1.541 2.849 3.227", "H 3.291 2.278 1.664", "H 1.465 3.702 0.970", "H -0.291 0.542 -2.081", "H -4.054 0.549 -0.398", "H -1.205 2.488 0.315", "H -0.120 -3.358 -0.978", "H -3.091 -0.459 -1.068", "H -1.938 1.485 -0.624", "H 1.220 -2.749 -0.487", "H -0.327 -1.008 1.880"], "intermediate 2": ["N -1.786 0.469 -0.988", "Si -0.171 0.637 0.085", "N 0.590 -0.699 -0.837", "N 1.302 0.788 1.344", "O 0.406 1.911 -0.904", "Si 0.216 3.531 -0.952", "F -1.048 1.710 1.091", "Cl 2.851 -2.127 1.483", "O -0.917 -0.674 1.253", "O -0.795 -3.007 -1.260", "O -0.096 -3.085 1.392", "H -1.563 0.394 -1.985", "H -2.327 -0.365 -0.744", "H 0.959 -0.362 -1.728", "H 1.372 -1.158 -0.361", "H 1.010 1.164 2.251", "H -0.293 -3.305 0.448", "H 0.985 4.052 -2.111", "H 0.729 4.186 0.281", "H -1.210 3.918 -1.126", "H -1.262 -0.361 2.103", "H -0.310 -2.118 -1.193", "H -0.587 -1.647 1.348", "H 0.882 -2.929 1.425", "H -0.323 -3.506 -1.943", "H 1.783 -0.114 1.525", "H 2.018 1.425 0.982", "H -2.413 1.272 -0.882"], "saddle 3": ["N -1.980 1.309 -1.015", "Si -0.276 0.610 -0.302", "N 0.047 -0.306 -1.836", "N 1.431 0.041 0.462", "O -0.637 1.387 1.211", "Si -0.350 2.864 1.837", "F 0.516 2.008 -0.893", "Cl 1.596 -2.396 2.791", "O -1.149 -0.848 0.315", "O 1.423 -2.616 -1.718", "O -0.087 -3.022 0.376", "H -1.816 1.990 -1.762", "H -2.569 0.571 -1.412", "H -0.791 -0.733 -2.236", "H 0.435 0.292 -2.567", "H 1.926 0.836 0.875", "H 0.555 -2.998 -0.408", "H -0.993 3.945 1.042", "H 1.107 3.158 1.927", "H -0.914 2.903 3.211", "H -1.527 -0.694 1.194", "H 0.984 -1.692 -1.796", "H -0.635 -1.969 0.327", "H 0.486 -2.948 1.197", "H 2.348 -2.451 -1.481", "H 1.357 -0.669 1.211", "H 2.059 -0.353 -0.244", "H -2.544 1.781 -0.302"], "intermediate 3": ["N -1.991 1.326 -1.016", "Si -0.304 0.594 -0.285", "N 0.041 -0.306 -1.833", "N 1.412 0.036 0.485", "O -0.656 1.404 1.221", "Si -0.336 2.890 1.807", "F 0.510 1.993 -0.878", "Cl 1.604 -2.471 2.776", "O -1.167 -0.837 0.308", "O 1.390 -2.595 -1.681", "O -0.033 -3.055 0.367", "H -1.814 2.079 -1.688", "H -2.545 0.618 -1.505", "H -0.795 -0.731 -2.238", "H 0.426 0.302 -2.557", "H 1.903 0.835 0.895", "H 0.611 -2.984 -0.445", "H -0.958 3.967 0.989", "H 1.126 3.160 1.892", "H -0.897 2.977 3.181", "H -1.557 -0.680 1.181", "H 0.952 -1.658 -1.778", "H -0.571 -2.137 0.334", "H 0.541 -2.972 1.200", "H 2.321 -2.437 -1.465", "H 1.336 -0.671 1.235", "H 2.043 -0.359 -0.217", "H -2.593 1.716 -0.285"], "saddle 4": ["N -1.436 0.982 1.420", "Si 0.409 0.520 0.983", "N 0.053 -1.249 0.882", "N 2.232 0.186 0.368", "O -0.085 0.741 -0.807", "Si 0.023 2.182 -1.657", "F 0.759 2.201 0.894", "Cl -3.398 -1.305 -0.033", "O 0.924 0.565 2.632", "O 0.796 -2.640 -1.317", "O -1.158 -1.034 -2.048", "H -1.614 0.845 2.419", "H -1.656 1.963 1.221", "H 0.641 -3.579 -1.138", "H 0.410 -1.773 1.683", "H 2.677 -0.549 0.925", "H 2.273 -0.121 -0.608", "H -0.854 3.226 -1.083", "H 1.423 2.651 -1.746", "H -0.460 1.848 -3.019", "H -0.940 -1.487 0.812", "H 0.612 -2.158 -0.436", "H -0.607 -0.145 -1.421", "H -0.520 -1.800 -1.935", "H -1.961 -1.243 -1.487", "H 0.760 -0.245 3.131", "H 2.827 1.016 0.448", "H -2.131 0.404 0.915"], "intermediate 4": ["N -1.823 1.200 0.795", "Si -0.152 0.366 0.216", "N 0.521 0.151 1.848", "N 1.442 -0.303 -0.679", "O -0.827 0.734 -1.610", "Si -0.637 2.162 -2.504", "F 0.495 1.929 0.019", "Cl -2.374 -1.508 -2.610", "O -0.894 -1.166 0.163", "O 2.616 -1.624 2.100", "O 0.633 -3.350 1.011", "H -2.586 1.093 0.119", "H -2.150 0.778 1.668", "H 1.897 -0.920 2.037", "H 0.783 1.023 2.309", "H 2.259 0.288 -0.498", "H 1.678 -1.243 -0.348", "H -1.243 3.289 -1.770", "H 0.797 2.388 -2.771", "H -1.367 1.911 -3.766", "H -0.099 -0.353 2.483", "H 2.769 -1.745 3.048", "H -1.383 -0.015 -2.039", "H 0.042 -2.623 0.709", "H 1.382 -2.872 1.426", "H -1.404 -1.424 -0.631", "H 1.345 -0.370 -1.696", "H -1.722 2.205 0.972"], "saddle 5": ["N -1.593 0.427 1.039", "Si 0.250 -0.030 0.658", "N 0.785 -0.479 2.268", "N 1.941 -0.174 -0.245", "O -0.398 0.787 -1.455", "Si -0.225 2.353 -1.997", "F 0.571 1.616 0.785", "Cl -3.183 -2.272 0.070", "O -0.140 -1.513 -0.020", "O 3.481 -1.210 2.559", "O -2.317 -0.689 -2.489", "H -1.682 0.816 1.983", "H -1.961 1.135 0.397", "H 2.523 -0.960 2.427", "H 0.728 0.256 2.973", "H 2.637 0.489 0.109", "H 2.334 -1.114 -0.137", "H -1.023 3.293 -1.174", "H 1.209 2.709 -1.924", "H -0.694 2.415 -3.403", "H 0.340 -1.316 2.646", "H 3.623 -1.954 1.956", "H -1.093 0.201 -1.886", "H -2.006 -1.327 -3.150", "H -2.651 -1.240 -1.739", "H -1.068 -1.829 0.027", "H 1.847 -0.008 -1.252", "H -2.238 -0.380 0.973"], "the products' complex": ["N 0.940 2.761 -0.053", "Si 0.474 0.957 -0.661", "N 0.797 0.336 1.137", "N 0.000 -0.820 -1.294", "O -2.504 -0.281 1.545", "Si -3.325 -1.597 0.990", "F 0.195 1.560 -2.220", "Cl 0.546 -2.897 1.166", "O 2.147 0.631 -0.972", "O -1.173 1.227 -0.169", "O 3.249 -1.806 -0.191", "H 0.309 3.121 0.669", "H 1.895 2.830 0.310", "H 0.164 0.768 1.817", "H 0.684 -0.692 1.256", "H 0.601 -1.100 -2.074", "H 0.083 -1.572 -0.584", "H -2.755 -2.086 -0.291", "H -4.760 -1.273 0.764", "H -3.248 -2.662 2.018", "H 1.753 0.545 1.441", "H 2.412 0.806 -1.886", "H 2.899 -0.936 -0.490", "H 2.480 -2.229 0.246", "H -1.748 1.540 -0.882", "H -0.964 -0.850 -1.638", "H -2.032 0.301 0.884", "H 0.883 3.419 -0.837"], "saddle 6": ["N -0.105 1.174 -0.092", "Si 0.797 -0.205 0.636", "N 1.370 -1.072 -0.850", "N -0.096 -1.065 1.741", "O 2.151 0.390 1.254", "Si 3.194 0.952 2.409", "F 0.825 0.838 -2.555", "Cl -3.401 -1.738 1.293", "O -1.321 -1.531 -1.050", "O -1.599 0.164 -3.234", "O -2.870 1.134 0.222", "H 0.161 2.062 0.355", "H 0.150 1.250 -1.118", "H 0.726 -1.842 -1.080", "H 2.326 -1.439 -0.767", "H -1.071 -1.358 1.616", "H 0.304 -1.360 2.629", "H 4.555 0.500 2.049", "H 2.797 0.406 3.727", "H 3.126 2.431 2.422", "H 1.319 -0.395 -1.676", "H -0.652 0.435 -3.081", "H -1.594 -0.968 -1.809", "H -3.115 0.259 0.616", "H -2.099 -1.620 -0.460", "H -1.601 -0.300 -4.084", "H -3.122 1.789 0.891", "H -1.156 1.107 -0.005"], "intermediate 5": ["N 0.649 -1.714 -0.091", "Si -0.447 -0.426 -0.098", "N -1.120 -0.976 1.626", "N -0.090 1.243 0.629", "O -1.935 -0.399 -0.756", "Si -2.957 -0.337 -2.041", "F 2.458 1.053 1.328", "Cl -0.811 2.847 -2.150", "O 0.371 0.191 -1.661", "O 2.865 0.544 -1.153", "O 1.356 -0.497 3.154", "H 0.726 -2.393 0.660", "H 1.874 -1.309 3.255", "H -1.451 -1.946 1.616", "H -0.369 -0.910 2.341", "H 0.930 1.293 0.924", "H -0.651 1.491 1.452", "H -3.852 0.832 -1.893", "H -2.207 -0.249 -3.315", "H -3.770 -1.578 -2.039", "H -1.912 -0.410 1.950", "H 2.811 0.767 -0.173", "H 3.237 1.329 -1.584", "H 1.860 0.050 2.493", "H 1.386 0.337 -1.560", "H -0.011 1.064 -2.002", "H -0.256 1.989 -0.074", "H 1.316 -1.886 -0.837"], "saddle 7": ["N 0.634 -1.745 -0.061", "Si -0.436 -0.429 -0.128", "N -1.138 -0.978 1.620", "N -0.127 1.249 0.648", "O -1.953 -0.423 -0.749", "Si -2.934 -0.325 -2.062", "F 2.550 1.038 1.199", "Cl -0.810 2.902 -2.065", "O 0.395 0.167 -1.595", "O 2.754 0.525 -1.171", "O 1.416 -0.451 3.111", "H 0.677 -2.426 0.690", "H 1.916 -1.271 3.239", "H -1.466 -1.949 1.611", "H -0.396 -0.907 2.339", "H 0.882 1.331 0.917", "H -0.679 1.477 1.481", "H -3.839 0.836 -1.910", "H -2.153 -0.200 -3.315", "H -3.745 -1.567 -2.121", "H -1.933 -0.412 1.934", "H 2.755 0.765 -0.144", "H 3.079 1.304 -1.652", "H 1.923 0.051 2.425", "H 1.619 0.361 -1.444", "H 0.017 1.018 -1.949", "H -0.320 1.992 -0.054", "H 1.312 -1.933 -0.792"], "intermediate 6": ["N -0.276 -1.573 -1.510", "Si 0.109 -0.701 0.183", "N 0.486 0.229 1.897", "N -1.583 -0.669 0.571", "O 1.038 -1.974 0.681", "Si 2.528 -2.657 0.692", "F -1.454 3.561 -0.244", "Cl -2.014 0.368 -3.522", "O 0.853 0.494 -0.676", "O 1.108 2.968 0.400", "O -2.618 1.557 -0.770", "H -0.742 -2.480 -1.405", "H 0.588 -1.755 -2.029", "H 0.213 -0.338 2.707", "H 1.486 0.421 2.007", "H -2.263 0.802 -0.216", "H -1.872 -0.551 1.541", "H 2.987 -2.911 -0.697", "H 3.500 -1.760 1.365", "H 2.444 -3.939 1.428", "H 0.010 1.132 1.993", "H 0.204 3.282 0.168", "H 1.031 1.374 -0.261", "H -1.962 2.660 -0.492", "H 1.711 3.542 -0.096", "H -2.197 -1.352 0.129", "H -2.448 1.260 -1.707", "H -0.867 -0.991 -2.136"], "saddle 8": ["N -0.195 -1.590 -1.659", "Si 0.132 -0.651 0.006", "N 0.341 0.427 1.633", "N -1.627 -0.673 0.338", "O 0.978 -1.900 0.644", "Si 2.420 -2.610 0.970", "F -0.994 2.893 0.927", "Cl -2.056 0.670 -3.236", "O 0.888 0.489 -0.898", "O 1.352 3.033 -0.117", "O -2.579 1.549 -0.367", "H -0.651 -2.502 -1.553", "H 0.682 -1.759 -2.162", "H 0.001 -0.044 2.478", "H 1.326 0.649 1.811", "H -2.181 0.497 -0.022", "H -1.869 -0.767 1.329", "H 3.131 -2.922 -0.295", "H 3.260 -1.703 1.791", "H 2.158 -3.861 1.717", "H -0.159 1.335 1.561", "H 0.432 3.118 0.264", "H 1.125 1.395 -0.570", "H -1.923 2.208 0.106", "H 1.361 3.595 -0.907", "H -2.163 -1.389 -0.158", "H -2.401 1.520 -1.347", "H -0.787 -1.007 -2.285"], "intermediate 7": ["N -0.411 -1.916 -1.766", "Si 0.156 -0.595 -0.447", "N 0.614 0.706 0.892", "N -1.561 -0.566 0.227", "O 1.137 -1.718 0.210", "Si 1.999 -2.491 1.374", "F -0.474 3.206 0.461", "Cl -0.903 -0.863 3.293", "O 0.544 0.373 -1.700", "O 1.123 2.962 -1.518", "O -2.637 1.981 -0.152", "H -0.762 -2.787 -1.352", "H 0.389 -2.180 -2.352", "H 0.168 1.646 0.773", "H 0.354 0.366 1.837", "H -2.017 0.375 0.066", "H -1.531 -0.707 1.269", "H 3.171 -3.117 0.716", "H 2.470 -1.529 2.398", "H 1.165 -3.541 2.000", "H 1.626 0.874 0.906", "H 2.018 3.184 -1.221", "H 0.833 1.323 -1.588", "H -1.819 2.527 0.056", "H 0.521 3.172 -0.741", "H -2.205 -1.271 -0.148", "H -2.836 2.158 -1.084", "H -1.134 -1.571 -2.408"], "saddle 9": ["N 1.458 -0.766 -1.043", "Si 0.064 0.357 -0.327", "N -1.453 1.121 0.563", "N 0.618 -0.212 1.383", "O 0.864 1.768 -0.534", "Si 1.942 2.917 -0.079", "F -1.267 -1.775 0.467", "Cl -0.068 2.301 3.196", "O -0.816 0.027 -1.688", "O 0.331 -3.433 -0.692", "O -3.214 -1.227 -1.114", "H 1.561 -0.572 -2.044", "H 2.385 -0.635 -0.624", "H -1.956 1.757 -0.063", "H -2.124 0.404 0.862", "H 1.599 -0.500 1.457", "H 0.032 -1.025 1.628", "H 2.813 2.407 1.007", "H 1.228 4.133 0.369", "H 2.780 3.252 -1.257", "H -1.188 1.666 1.410", "H -0.344 -2.892 -0.195", "H -1.742 -0.295 -1.605", "H -3.389 -1.947 -1.738", "H 0.752 -3.994 -0.024", "H 0.471 0.532 2.106", "H -2.557 -1.593 -0.458", "H 1.221 -1.776 -0.965"], "intermediate 8": ["N -0.107 1.641 -1.845", "Si 0.492 0.483 -0.388", "N -0.800 -0.816 -1.001", "N 1.090 -0.623 1.091", "O -0.743 1.138 0.639", "Si -0.849 2.548 1.477", "F 1.620 1.665 0.069", "Cl -0.625 -3.425 0.956", "O 1.614 -0.309 -1.445", "O -2.317 -0.839 2.050", "O 1.805 -3.099 -1.245", "H 0.347 2.558 -1.787", "H 0.133 1.261 -2.766", "H -0.618 -1.102 -1.968", "H -1.755 -0.447 -0.968", "H 0.948 -0.157 1.992", "H 1.775 -2.120 -1.343", "H -0.633 3.720 0.591", "H -2.216 2.620 2.048", "H 0.134 2.600 2.590", "H -0.818 -1.694 -0.447", "H -1.815 -0.149 1.571", "H 2.506 0.063 -1.415", "H 1.110 -3.296 -0.587", "H -1.872 -1.673 1.798", "H 2.091 -0.821 1.014", "H 0.621 -1.544 1.168", "H -1.117 1.820 -1.847"], "saddle 10": ["N -1.663 0.165 -0.606", "Si 0.027 0.701 0.239", "N 0.979 -0.523 -0.743", "N 1.644 1.374 1.130", "O 0.210 1.914 -0.987", "Si -0.262 3.464 -1.143", "F -0.887 1.790 1.222", "Cl 1.027 -4.864 2.156", "O -0.173 -0.529 1.494", "O -0.332 -2.584 -1.456", "O -0.859 -2.935 0.897", "H -1.567 0.050 -1.619", "H -2.036 -0.715 -0.240", "H 1.445 -0.082 -1.538", "H 1.716 -0.969 -0.193", "H 1.453 2.226 1.666", "H -0.638 -2.888 -0.202", "H 0.222 3.966 -2.456", "H 0.307 4.337 -0.080", "H -1.743 3.610 -1.115", "H -0.654 -0.201 2.266", "H 0.267 -1.659 -1.220", "H -0.593 -1.996 1.217", "H -0.217 -3.591 1.326", "H 0.291 -3.241 -1.803", "H 2.039 0.696 1.787", "H 2.381 1.609 0.459", "H -2.386 0.874 -0.459"]}, "run_times": ["search by a learned potential (OrbMol-v2) plus a model of solvation (28 atoms): 1,020 s on 32 vCPUs (AMD EPYC).", "convergence of saddles, with the descents to their ends, by B3LYP-D4 in C-PCM water, in PySCF, 14 runs (28 atoms): 244 to 1,151 s each on 8 vCPUs (AMD EPYC, Intel Xeon).", "relaxation of the lowest candidates by B3LYP-D4 in C-PCM water, in PySCF, 11 runs (28 atoms): 61 to 631 s each on 8 vCPUs (AMD EPYC, Intel Xeon).", "vibrations by B3LYP-D4 in C-PCM water, in PySCF, 20 runs (28 atoms): 397 to 961 s each on 32 vCPUs (AMD EPYC, Intel Xeon).", "def2-TZVPD single points in PySCF, in four functionals in SMD water, and in ωB97M-V also in C-PCM and a vacuum, 28 runs (2 to 28 atoms): 11 to 1,556 s each on 4 vCPUs (AMD EPYC, Intel Xeon).", "search by a learned potential (OrbMol-v2) plus a model of solvation, 3 runs (11 to 15 atoms): 122 to 255 s each on 16 vCPUs (AMD EPYC, Intel Xeon).", "relaxation of the lowest candidates by B3LYP-D4 in C-PCM water, in PySCF, 5 runs (2 to 15 atoms): 12 to 290 s each on 4 vCPUs (AMD EPYC, Intel Xeon).", "vibrations by B3LYP-D4 in C-PCM water, in PySCF (15 atoms): 116 s on 16 vCPUs (AMD EPYC).", "vibrations by B3LYP-D4 in C-PCM water, in PySCF, 4 runs (2 to 13 atoms): 7 to 166 s each on 4 vCPUs (AMD EPYC).", "search by a learned potential (OrbMol-v2) plus a model of solvation, 2 runs (2 to 6 atoms): 11 to 18 s each on 4 vCPUs (AMD EPYC)."]}